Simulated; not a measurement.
{"formula": "MoCo2Rh", "space_group": "Ama2", "property": "magnetic ground state among collinear orders", "method": {"name": "r²SCAN", "program": "dft", "known_error": "On metals of V to Ni other than oxides and halides in our tests, it told rightly whether a magnet has a net moment or is an antiferromagnet in 82 of 96, made strong magnets' net moments 14% too large on average, and gave moments to 13 of 22 that have no magnetic order. Its competing phases and elements may have used any of our builds. Put on one zero, their energies agreed within 0.13 meV per atom in nine of ten, but about one magnetic run in fifty ended in another state."}, "notes": ["The moments are spins alone, and a site's is that within a sphere whose radius is about 0.4 of its atom's shortest bond.", "A label such as Co1 counts that element's sites, in the structure's order.", "r²SCAN puts the magnetic metals Cr, Fe and Co too low in energy beside many of their compounds, so one that has been made can seem unstable, most of all where that element is among its competing phases.", "Plain r²SCAN's moments in the antiferromagnetic metals that we tested were about right where the measured ones are large, but 1 to 2 μB too high where those are about 2 μB or less. Plain r²SCAN also gives moments, small or large, to many metals that have no magnetic order."], "caution": "Some of these results are doubtful; see the notes after them.", "structure": {"cell": {"a": 4.228, "b": 9.115, "c": 5.207}, "sites": [["Mo", "4b", 0.25, 0.1688, 0], ["Co", "4b", 0.25, 0.1629, 0.4871], ["Co", "4b", 0.25, 0.4173, 0.746], ["Rh", "4b", 0.25, 0.4132, 0.2382]], "relaxed_in": "r²SCAN", "starting_structure": "a calculated one from the Open Quantum Materials Database"}, "values": {"magnetic_order": "antiferromagnetic", "kind_of_order_is_decided_in_this_method": true, "net_moment_μB_per_formula_unit": 0.0, "site_moments_μB": {"Mo": [0.13, -0.13, 0.03, -0.03], "Co1": [1.53, -1.53, 1.37, -1.37], "Co2": [1.46, -1.46, 1.4, -1.4], "Rh": [0.14, -0.14, 0.09, -0.09]}, "list_of_orders": [{"order": "the ground state's order (spins opposed in none of the Co1–Co2 pairs at 2.56 Å and half at 2.67 Å)", "energy_meV_per_magnetic_atom": -16.4}, {"order": "spins opposed in none of the Co1–Co2 pairs at 2.56 Å and all at 2.67 Å", "energy_meV_per_magnetic_atom": -0.9}, {"order": "parallel spins", "energy_meV_per_magnetic_atom": 0}, {"order": "spins opposed in 1/3 of the Co1–Co2 pairs at 2.56 Å and none at 2.67 Å", "energy_meV_per_magnetic_atom": 9.8}, {"order": "spins opposed in all of the Co1–Co2 pairs at 2.56 Å and none at 2.67 Å", "energy_meV_per_magnetic_atom": 50}]}, "ground_state": {"method": "r²SCAN", "program": "dft", "energy_above_hull_meV_per_atom": 99}, "notes_on_the_results": {"notes": ["By their coarse meshes of k-points, the list's energies can be several meV off.", "Spins are parallel out to 2.60 Å, and opposed in half of the Co1–Co2 pairs at 2.68 Å and in none of the Co1–Co1 pairs at 3.65 Å.", "This is the lowest state found from 18 collinear starts. The list's distances and energies, per Co, are from rougher runs with fewer k-points, on the structure relaxed from parallel spins. With the two compared states relaxed and with the full k-points, this state lies 19.2 meV per Co below parallel spins. The list leaves out further states, from +28 up.", "In its magnetic order, a distortion strains the crystal by up to 0.4% and shifts atoms by up to 0.01 Å, which is averaged out in the structure that is given."]}}